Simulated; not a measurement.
{"formula": "KBO2", "space_group": "R-3c", "property": "relaxed structure and ground state", "method": {"name": "optB88-vdW", "program": "VASP 6.6.1", "in_general": "The crystal is relaxed with density functional theory in VASP, a plane-wave PAW code, using optB88-vdW, a nonlocal van der Waals functional, with spin. DFT starts from a learned potential's guess (PET-MAD or PET-OMat) where that lies near the starting structure, and from the starting structure too where the guess goes far. A few collinear magnetic orders are tried wherever a moment survives, and the relaxation keeps the starting symmetry unless such an order lowers it. All this is at 0 K, for perfectly ordered crystals, without zero-point energy, spin–orbit coupling or a Hubbard U. VASP gives the energies, forces and stresses, and our own optimiser moves the atoms and the cell, with the stress corrected for the finite cutoff."}, "values": {"volume_Å3_per_atom": 14.02, "density_g_per_cm3": 2.42, "formation_energy_eV_per_atom": -2.512, "band_gap_eV": 4.32, "least_direct_gap_eV": 4.32, "magnetic_order": "none"}, "structure": {"cell": {"a": 12.793, "c": 7.124}, "sites": [["K", "18e", 0.4394, 0, 0.25], ["B", "18e", 0.1136, 0, 0.25], ["O", "18e", 0.2168, 0, 0.25], ["O", "18e", 0.8912, 0, 0.25]], "relaxed_in": "optB88-vdW", "starting_structure": "a measured one from the Crystallography Open Database", "before_relaxation": {"space_group": "R-3c", "cell": {"a": 12.76, "c": 7.34}, "sites": [["K", "18e", 0.4387, 0, 0.25], ["B", "18e", 0.1111, 0, 0.25], ["O", "18e", 0.2157, 0, 0.25], ["O", "18e", 0.8916, 0, 0.25]]}}, "measured": ["Measured at an unlisted temperature: a = 12.760 Å and c = 7.340 Å (Schneider and Carpenter, Acta Crystallographica B 26, 1189, 1970; COD 2106433). The relaxed volume is 2.4% smaller. In the measured cell, the relaxed fractional coordinates put every atom within 0.04 Å of its measured place."], "notes_on_the_results": {"notes": ["Relaxed KBO₂: space group R-3c, 24 atoms in the primitive cell, 14.02 Å³ per atom, 2.42 g/cm³", "Neighbours: K has 7 O at 2.76 to 2.85 Å. B has 3 O (1 at 1.32 and 2 at 1.42 Å). O1 has 1 B at 1.32 Å and 5 K (2 at 2.77, 2 at 2.78 and 1 at 2.85 Å). O2 has 2 B at 1.42 Å (124° apart) and 2 K at 2.76 Å. The shortest K–B distance is 3.10 Å and K–K 3.34 Å.", "Formation energy: −2.512 eV per atom, from bcc K (space group Im-3m), α-rhombohedral B (space group R-3m) and O₂ molecules.", "Magnetism: no moments survive from a start with parallel spins.", "Band gap (optB88-vdW): 4.32 eV, direct, at Γ."]}, "run_times": {"this_calculation": ["VASP, optB88-vdW single point, 2 runs (24 atoms): 61 s (3×3×3 k-mesh, spin-polarised, light settings) and 82 s (80 k-points) on 32 vCPUs (Intel Xeon).", "The learned potential PET-OMat, finite-difference Hessian to precondition DFT's relaxation (24 atoms): 8 s on 4 vCPUs (Intel Xeon).", "VASP, optB88-vdW relaxation (24 atoms, 3×3×3 k-mesh, 3 steps): 1.7 min on 32 vCPUs (Intel Xeon).", "VASP, optB88-vdW single point with band energies (24 atoms, 28 k-points, bands at 47 k-points): 2.1 min on 32 vCPUs (Intel Xeon).", "Together these used 3.3 vCPU-hours."]}}